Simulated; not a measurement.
{"formula": "LiIrSb", "space_group": "P4/nmm", "property": "Mössbauer parameters", "of": {"nucleus": "193Ir"}, "method": {"name": "r²SCAN", "program": "dft", "known_error": "These runs use's own PAW data, which differ from the ground state's."}, "notes": ["Spin–orbit coupling is left out, which can move the gradients at and beside Ir and Sb. In our tests it moved some heavy elements' by next to nothing, and Bi's in Bi₂Se₃ by over half."], "structure": {"origin_choice": 2, "cell": {"a": 4.163, "c": 6.353}, "sites": [["Li", "2c", 0.25, 0.25, 0.2836], ["Ir", "2a", 0.75, 0.25, 0], ["Sb", "2c", 0.25, 0.25, 0.7421]], "relaxed_in": "r²SCAN", "starting_structure": "a calculated one from the Alexandria database"}, "values": {"sites": {"Ir": {"isomer_shift_mm_per_s": -0.83, "quadrupole_splitting_mm_per_s": 0.84, "Vzz_1e21_V_per_m2": 5.42, "asymmetry": 0, "Vzz_axis": "along c"}}}, "ground_state": {"method": "r²SCAN", "program": "dft", "energy_above_hull_meV_per_atom": 0, "magnetic_order": "none"}, "notes_on_the_results": {"notes": ["The parameters are for atoms at rest. Velocities are for the γ ray of 73 keV. The splitting has the sign of eQVzz, for the ground level's tabulated quadrupole moment Q of +751 mb (Stone, IAEA, INDC(NDS)-0833, 2021).", "By Löwdin's projections in the DFT code, Ir's d orbitals hold 8.25 electrons, and dxy + dx²−y² − (dxz + dyz)/2 − dz² is −0.14, with z along the axis of Vzz. These counts move charge from anions to cations, so they compare only between sites with like neighbours, and to about 0.03 electron. A positive imbalance makes Vzz more positive, but uneven p orbitals, which aren't counted, often outweigh it.", "The isomer shift is against Ir metal, from the density at the nucleus by a straight line that is fitted to the measured shifts of 7 sites. So few sites make the known error itself unsure, and five of them are complex ions, which we calculated in salts of our own choice."]}, "run_times": {"this_property": ["r²SCAN single point with electric field gradients (6 atoms, 3,528 k-points): 58 s on 4 vCPUs (Intel Xeon).", "r²SCAN single point with electric field gradients on a coarser k-mesh as a check (6 atoms, 1,690 k-points): 13 s on 4 vCPUs (Intel Xeon).", "r²SCAN single point (6 atoms, 810 k-points): 18 s on 4 vCPUs (Intel Xeon).", "Together these used 5.9 vCPU-minutes."]}}